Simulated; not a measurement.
{"formula": "CuI", "space_group": "F-43m", "property": "the electronic and static permittivities, Born charges and optical vibrations at Γ", "method": {"name": "the dielectric response, starting from the crystal as relaxed in PBEsol", "program": "our DFT code", "run_in": "PBEsol", "as_run": ["Our DFT code calculated the response to a field and the vibrations at Γ by perturbation theory in PBEsol, for the relaxed crystal. The k-mesh may be coarse for the vibrations. It wasn't refined further, since a small error in their forces would change the static permittivity by under 4%."], "by_quantity": ["birefringence: PBEsol, of the electrons alone, at long wavelengths; in size", "refractive index: PBEsol, of the electrons alone, at long wavelengths"], "in_general": "Perturbation theory gives the electronic permittivity and, except in most magnets, the Born charges. Where it can't take the ground state's functional, another stands in. Harmonic vibrations give the ions' part. Against measurements, r²SCAN's electronic permittivity was typically 5% off (HSE06's 2%), at worst 31% high or 66% low, and the top frequency 3%. Across 120 crystals, r²SCAN's static permittivity was typically 4% off below 20, and 21% above. Our DFT code gives the electrons' response and force constants. A repeat uses VASP. Our own scripts take slopes where runs give only forces or Berry phases, impose symmetry and sum rules, find the modes, and apply Gonze and Lee's formulas.", "caveats": ["In our tests r²SCAN's ε∞ was 7% above measurement in GaAs, but 29% in Cu₂O, whose band edge has d states."]}, "caution": "Some of these results are doubtful; see the notes after them.", "structure": {"cell": {"a": 5.94}, "sites": [["Cu", "4a", 0, 0, 0], ["I", "4c", 0.25, 0.25, 0.25]], "relaxed_in": "PBEsol", "starting_structure": "a measured one from the Crystallography Open Database"}, "values": {"electronic_permittivity": 6.7, "static_permittivity": 7.8, "refractive_index": 2.588, "birefringence": 0, "lowest_optical_vibration_at_Γ_in_cm⁻¹": 144, "highest_vibration_at_Γ_without_the_longitudinal_shift_in_cm⁻¹": 144, "highest_vibration_at_Γ_with_the_longitudinal_shift_in_cm⁻¹": 156}, "notes_on_the_results": {"notes": ["Our DFT code calculated the response to a field and the vibrations at Γ by perturbation theory in PBEsol, for the relaxed crystal. The k-mesh may be coarse for the vibrations. It wasn't refined further, since a small error in their forces would change the static permittivity by under 4%.", "Electronic permittivity ε∞, with the ions held: 6.70. Well below the gap and above the vibrations, the mean gives a refractive index of 2.588. In PBEsol, whose gaps are usually too narrow, the least direct gap is only 1.17 eV, so the index and the figures that follow from it may be too large. In our tests r²SCAN's ε∞ was 7% above measurement in GaAs, but 29% in Cu₂O, whose band edge has d states.", "Born charges in e, as means over directions: Cu +1.00, I −1.00.", "Static permittivity, with the ions free and the cell held: 7.77. The ions' part comes from the vibration at 144 cm⁻¹, whose kinetic energy is 67% Cu and 33% I.", "Optical vibrations at Γ, without the longitudinal shift, in cm⁻¹: 144* (×3). Those marked * are infrared-active. With the field that a long polar wave brings, the highest frequency in any direction is 156 cm⁻¹."], "on_the_method": {"caveats": ["In PBEsol, whose gaps are usually too narrow, the least direct gap is only 1.17 eV, so the index and the figures that follow from it may be too large."]}}, "run_times": {"this_calculation": ["Our DFT code, PBEsol DFPT Γ-point phonons, permittivity and Born charges with their ground state (2 atoms, 432 k-points, 1,296-point k-mesh for the field's response in a reduced basis): 71 s on 4 vCPUs (Intel Xeon)."]}}